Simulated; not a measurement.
{"formula": "Sr2MnMoO6", "space_group": "P1", "property": "altermagnetism and spin splitting", "method": {"name": "r²SCAN+U (U = 1.7 eV on Mn and 2.7 eV on Mo)", "program": "dft", "known_error": "Its classing of a given order agreed with a second analysis for all 137 antiferromagnets in our tests, so it is as sure as the calculated order and structure."}, "notes": ["These values belong to the calculated collinear order, which may well not be the real one, and another order would have others.", "The remaining notes are on the crystal's structure and ground state.", "The gap in r²SCAN+U may be too narrow, but a U on Mo or W can also open a gap in a crystal that is really a metal.", "r²SCAN+U can choose the wrong magnetic order, or give one to a crystal that really has none."], "caution": "The crystal's structure or ground state is in some doubt; see the notes after the results.", "structure": {"cell": {"a": 5.529, "b": 5.594, "c": 9.631, "alpha": 74.64, "beta": 74.27, "gamma": 60.89}, "sites": [["Sr", "1a", 0, 0, 0], ["Sr", "1a", 0.2262, 0.2871, 0.243], ["Sr", "1a", 0.4681, 0.5438, 0.4946], ["Sr", "1a", 0.7391, 0.7711, 0.7495], ["Mn", "1a", 0.1092, 0.1498, 0.6228], ["Mn", "1a", 0.6091, 0.6505, 0.1226], ["Mo", "1a", 0.377, 0.3838, 0.8697], ["Mo", "1a", 0.8402, 0.9204, 0.3746], ["O", "1a", 0.0317, 0.4432, 0.9863], ["O", "1a", 0.2071, 0.8339, 0.259], ["O", "1a", 0.2476, 0.7499, 0.7548], ["O", "1a", 0.295, 0.2562, 0.7214], ["O", "1a", 0.4298, 0.0315, 0.4733], ["O", "1a", 0.4607, 0.5205, 0.0169], ["O", "1a", 0.5368, 0.9824, 0.9843], ["O", "1a", 0.7026, 0.2965, 0.2604], ["O", "1a", 0.7614, 0.2834, 0.7676], ["O", "1a", 0.7712, 0.7678, 0.228], ["O", "1a", 0.9076, 0.0642, 0.5204], ["O", "1a", 0.9398, 0.5781, 0.4945]], "relaxed_in": "r²SCAN+U (U = 1.7 eV on Mn and 2.7 eV on Mo)", "starting_structure": "a calculated one from the Alexandria database"}, "values": {"is_altermagnet": false, "largest_spin_moment_within_a_sphere_μB": 3.32, "best_other_order_less_best_altermagnet_meV_per_magnetic_atom": -2.1}, "measured": ["Measured on Sr2MnMoO6 (P21/c): ordered moment 4.17 μB (for Mn, 1.8 K, neutron powder diffraction)."], "ground_state": {"method": "r²SCAN+U", "program": "dft", "energy_above_hull_meV_per_atom": 23, "magnetic_order": "antiferromagnetic"}, "notes_on_the_results": {"notes": ["In the calculated order, spins are opposed in half of the Mn1–Mo2 pairs at 3.87 Å and in half of the Mn1–Mo1 pairs at 3.88 Å. An element's sites are numbered as they come in the structure. The real crystal's pattern can be another.", "It isn't an altermagnet, since a translation takes one spin's atoms to the other's, which makes the two spins' bands the same at every k-point. Of the orders that were searched, the best altermagnet lies 2.1 meV per Mn or Mo atom higher. That compares the best order of each sort on the structure and k-points of the search's rougher runs, and so leaves out what each gains by relaxing.", "The remaining notes are on the crystal's structure and ground state.", "The crystal's relaxation began in space group Cc with 20 atoms in the primitive cell, and didn't keep that symmetry.", "Started from a learned potential's guess instead, DFT relaxes the crystal into another form, with space group C2/m and 12.83 Å³ per atom, which is 21 meV per atom lower.", "The crystal lies 23 meV per atom above another structure of this formula, a measured one (COD 1532956) in space group P2_1/c.", "Against the structure on which the magnetic orders were first compared, the lowest one's relaxation shifts atoms by up to 0.29 Å."]}}